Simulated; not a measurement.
{"formula": "UN", "space_group": "R-3m", "property": "relaxed structure and ground state", "method": {"name": "r²SCAN+D3", "program": "dft", "in_general": "The crystal is relaxed with density functional theory in a plane-wave PAW code, using r²SCAN+D3, with spin. That is r²SCAN, a meta-GGA functional, with the D3(BJ) correction for dispersion forces. DFT starts from a learned potential's guess (PET-MAD or PET-OMat) where that lies near the starting structure, and from the starting structure too where the guess goes far. A few collinear magnetic orders are tried wherever a moment survives, and the relaxation keeps the starting symmetry unless such an order lowers it. All this is at 0 K, for perfectly ordered crystals, without zero-point energy, spin–orbit coupling or a Hubbard U. D3 adds an attraction between pairs of atoms, whose strength goes by their elements and their numbers of neighbours. It is used with Becke–Johnson damping and without its three-body term. D4 has one, but its pair terms differ too, since they depend on charges and have other fitted numbers. In the binding between layers, chains or molecules, that difference outweighed the triples in about half of 38 crystals that we compared. For some elements the pairs' strength can change abruptly with the number of neighbours, which put steps of up to 75 meV per atom in the energies of their measured crystals as we scaled the cells. Such steps turned up with Cr, Mn, Fe, Co, Ni, Ge, Mo, Tc, Ru, Pd, In, Sn, W, Re, Tl and Pb, though seldom with some of them.", "caveats": ["The moments on uranium are the spins alone, without the orbital moment, which opposes the spin and is usually as large or larger. The real moments on uranium, and their order, may be quite different, and in many such metals they vanish.", "Spin–orbit coupling, which is left out, splits the 5f bands of uranium, and DFT can miss strong correlation in them, so the real states at the Fermi level may be quite different.", "In our tests, r²SCAN's volumes for metals with moments on uranium ran from 4% too small to 7% too large."]}, "notes": ["The moments on uranium are the spins alone, without the orbital moment, which opposes the spin and is usually as large or larger. The real moments on uranium, and their order, may be quite different, and in many such metals they vanish.", "Uranium has no stable isotope, so this crystal is radioactive."], "caution": "Some of these results are doubtful; see the notes after them.", "values": {"volume_Å3_per_atom": 14.61, "density_g_per_cm3": 14.32, "formation_energy_eV_per_atom": -1.525, "band_gap_eV": 0.0, "magnetic_order": "antiferromagnetic", "net_spin_moment_μB_per_formula_unit": 0.0, "largest_atomic_spin_moment_μB": 1.51}, "structure": {"cell": {"a": 3.399, "c": 8.762}, "sites": [["U", "3a", 0, 0, 0], ["N", "3b", 0, 0, 0.5]], "relaxed_in": "r²SCAN+D3", "starting_structure": "a measured one from the Crystallography Open Database", "before_relaxation": {"space_group": "Fm-3m", "cell": {"a": 4.89}, "sites": [["U", "4a", 0, 0, 0], ["N", "4b", 0.5, 0.5, 0.5]]}}, "measured": ["Measured at an unlisted temperature, in space group Fm-3m: a = 4.890 Å (Monatshefte für Chemie 110, 1109, 1979; COD 1537957). The relaxed volume is the same. The relaxed crystal is less symmetric than the measured one: its cell's shape differs by strains of up to 3.4%."], "notes_on_the_results": {"notes": ["Relaxed UN: space group R-3m, 2 atoms in the primitive cell, 14.61 Å³ per atom, 14.32 g/cm³", "The crystal began in space group Fm-3m with 2 atoms in the primitive cell, and lost some of that symmetry.", "Neighbours: U has 6 N at 2.45 Å and 12 U (6 at 3.40 and 6 at 3.52 Å) [UN₆ octahedron]. N has 6 U at 2.45 Å.", "Formation energy: −1.525 eV per atom, from α-U (space group Cmcm) and N₂ molecules.", "A partly filled 5f shell has several states in r²SCAN, and a calculation can end in one that is up to 0.1 eV per atom above the lowest, with another gap and another ranking of the magnetic orders. In our tests, r²SCAN's volumes for metals with moments on uranium ran from 4% too small to 7% too large. An order of the 5f electrons can distort a crystal far more here than it really does: in our tests in r²SCAN it strained a cubic one by 3.5%, where at most 0.07% has been measured. In our tests against measurement, r²SCAN bound U₂N₃ too strongly, by 0.12 to 0.15 eV per atom, though it had UN right.", "Magnetism: antiferromagnetic, with no net moment. Spins are parallel out to 3.40 Å, and opposed in all of the U–U pairs at 3.52 Å and in all at 4.89 Å. The spins form alternating (001) layers, 2.9 Å apart. In the usual cubic axes of the undistorted crystal, they are (111) layers. The pairs that N bridges at over 140° are U–N–U at 4.89 Å (180°), all opposed. The moments within atomic spheres, whose radii are about 0.4 of each atom's shortest bond and so grow with it, are U ±1.51 μB.", "This is the lowest state found from seven collinear starts. On the structure relaxed from parallel spins, rougher runs with fewer k-points give the states these energies in meV per U, by the share of U–U pairs that are opposed: parallel, 0; this order (half at 3.44 Å and all at 4.87 Å), +18.7; 1/3 at 3.44 Å and 1/3 at 4.87 Å, +37; 1/4 at 3.44 Å and half at 4.87 Å, +48. With each relaxed and with the full k-points, this state lies 8.7 meV per U below parallel spins. The list leaves out further states, from +80 up.", "This order ends lower than in the list, after a relaxation that strains the crystal by up to 3.9%.", "Band gap (r²SCAN+D3): none, so it is a metal. The density of states at the Fermi level, averaged over about 0.1 eV, is 0.62 per eV per atom. Spin–orbit coupling, which is left out, splits the 5f bands of uranium, and DFT can miss strong correlation in them, so the real states at the Fermi level may be quite different."], "on_the_method": {"caveats": ["An order of the 5f electrons can distort a crystal far more here than it really does: in our tests in r²SCAN it strained a cubic one by 3.5%, where at most 0.07% has been measured.", "In our tests against measurement, r²SCAN bound U₂N₃ too strongly, by 0.12 to 0.15 eV per atom, though it had UN right."]}}, "run_times": {"this_calculation": ["r²SCAN+D3 single point, 9 runs: from 2 s (2 atoms, 7×7×7 k-mesh, spin-polarised) to 18 s (8 atoms, 432 k-points, spin-polarised, light settings) on 4 vCPUs (AMD EPYC), summing to 76 s.", "r²SCAN+D3 relaxation, 3 runs (2 atoms, spin-polarised): from 18 s (15×15×15 k-mesh, 5 steps) to 27 s (20×20×20 k-mesh, 4 steps) on 4 vCPUs (AMD EPYC), summing to 67 s.", "r²SCAN+D3 relaxation, 3 runs (spin-polarised): from 22 s (4 atoms, 864 k-points, 6 steps) to 1.9 min (4 atoms, 4,000 k-points, 4 steps) on 16 vCPUs (Intel Xeon), summing to 3.1 min.", "r²SCAN+D3 single point with band energies (4 atoms, 4,000 k-points, bands at 396 k-points, spin-polarised): 28 s on 16 vCPUs (AMD EPYC).", "s-dftd3, D3 dispersion energies at several volumes (4 atoms): 1 s on 4 vCPUs (AMD EPYC).", "Together these used 66 vCPU-minutes."]}}